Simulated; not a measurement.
{"formula": "BaNi2P2", "space_group": "I4/mmm", "property": "core-level shift in X-ray photoemission", "of": {"line": "P 2p", "reference": "CoP, in space group 62"}, "method": {"name": "r²SCAN without spin–orbit coupling, with a core electron lifted to the Fermi level on one atom in a supercell of 45 atoms, and the valence electrons relaxed (ΔSCF). Our own script subtracts the reference crystal's result", "program": "VASP 6.6.1", "known_error": "In our tests on 43 lines of metals it missed the measured shifts by 0.3 eV on average, and Pd's and Pt's in intermetallics were about 0.6 too high."}, "notes": ["A positive shift is a higher binding energy than the reference's. The initial-state part is from the level's depth in the ground state, and the screening part is positive where the hole is screened less well than in the reference. Satellites, vibrations and surfaces are left out.", "The level's depth is from the crystal's own cell, and the screening part from two runs of the supercell with the same settings, with the hole and without. There the hole's atom is a species of its own, and the others may have softer PAW files.", "The reference was calculated at its measured structure."], "structure": {"cell": {"a": 3.906, "c": 12.024}, "sites": [["Ba", "2a", 0, 0, 0], ["Ni", "4d", 0, 0.5, 0.25], ["P", "4e", 0, 0, 0.3398]], "relaxed_in": "r²SCAN", "starting_structure": "a calculated one from the Materials Project"}, "values": {"binding_energy_from_the_fermi_level_eV": 128.26, "binding_energy_shift_eV": -1.24, "initial_state_part_eV": -1.17, "screening_part_eV": -0.07, "counted_from": "the Fermi level", "reference_counted_from": "the Fermi level"}, "ground_state": {"method": "r²SCAN", "program": "our DFT code", "energy_above_hull_meV_per_atom": 0, "magnetic_order": "none"}, "run_times": {"this_property": ["VASP, r²SCAN ground state with its core levels, 2 runs: 1.7 min (5 atoms, 972 k-points) and 2.0 min (8 atoms, 924 k-points) on 16 vCPUs.", "VASP, r²SCAN ΔSCF core-level binding energy from a ground state and a core-hole run, 2 runs (3×3×3 k-mesh): 8.2 min (45 atoms) and 20 min (64 atoms) on 16 vCPUs (Intel Xeon).", "Together these used 8.5 vCPU-hours.", "Its runs, timed or not, include those on its reference."]}}